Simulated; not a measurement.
{"formula": "HgZnSe2", "space_group": "I-42d", "property": "Seebeck coefficient against doping and temperature", "of": {"carriers": "holes"}, "method": {"name": "Boltzmann equation at a constant relaxation time, on HSE06's bands with spin–orbit coupling, as our own script fitted them to its levels and r²SCAN's", "program": "The DFT code and BoltzTraP2 26.3.1", "known_error": "In our tests on 16 doped crystals with gaps under 1 eV in r²SCAN, it missed 66 measured coefficients by 20 μV/K in the median, and nine in ten by under 70."}, "notes": ["BoltzTraP2 interpolated the bands from 130 k-points that symmetry leaves distinct, and misses further points near the edges by about 1 meV.", "Each mass is that of one parabolic band with as many holes and the same conductivity or Seebeck coefficient.", "The values without an axis are for grains of all orientations side by side.", "While one sign of carrier conducts, the coefficient depends on how the relaxation time changes with energy, and not on its length. The second set of values has scattering in proportion to the density of states, which in doped crystals missed measurements by more, nearly always falling short, and sometimes had the wrong sign.", "Doping only moves the Fermi level in the static crystal's bands, which is crude at 10²¹ per cm³. Phonon drag and polarons are left out, and whether the crystal can be so doped or so heated isn't calculated."], "caution": "Some of these results are doubtful; see the notes after them.", "values": {"net_doping_per_cm3": [1e+18, 1e+19, 1e+20, 1e+21], "seebeck_coefficient_microvolt_per_K": {"300 K": [477, 285, 121, 44], "600 K": [587, 390, 206, 85], "900 K": [624, 459, 269, 122]}, "seebeck_coefficient_with_scattering_by_density_of_states_microvolt_per_K": {"300 K": [387, 206, 72, 15], "600 K": [505, 311, 137, 34], "900 K": [-48, 362, 188, 57]}, "seebeck_coefficient_by_axis_microvolt_per_K": {"a": {"300 K": [482, 288, 120, 44], "600 K": [588, 391, 207, 85], "900 K": [623, 459, 269, 121]}, "c": {"300 K": [467, 278, 122, 43], "600 K": [585, 389, 206, 85], "900 K": [625, 458, 269, 122]}}, "conductivity_over_relaxation_time_1e18_per_ohm_m_s": {"300 K": [0.044, 0.43, 4.1, 34], "600 K": [0.04, 0.4, 3.9, 34], "900 K": [0.038, 0.37, 3.7, 33]}, "conductivity_over_relaxation_time_by_axis_1e18_per_ohm_m_s": {"a": {"300 K": [0.042, 0.42, 4.0, 34], "600 K": [0.039, 0.39, 3.8, 33], "900 K": [0.038, 0.37, 3.6, 33]}, "c": {"300 K": [0.047, 0.46, 4.2, 35], "600 K": [0.042, 0.41, 4.0, 34], "900 K": [0.04, 0.39, 3.8, 34]}}, "undoped_seebeck_coefficient_microvolt_per_K": {"600 K": -591, "900 K": -385}, "undoped_seebeck_coefficient_with_scattering_by_density_of_states_microvolt_per_K": {"600 K": -761, "900 K": -499}, "undoped_seebeck_coefficient_by_axis_microvolt_per_K": {"a": {"600 K": -597, "900 K": -390}, "c": {"600 K": -577, "900 K": -374}}, "undoped_conductivity_over_relaxation_time_1e18_per_ohm_m_s": {"600 K": 0.00046, "900 K": 0.017}, "undoped_conductivity_over_relaxation_time_by_axis_1e18_per_ohm_m_s": {"a": {"600 K": 0.00046, "900 K": 0.017}, "c": {"600 K": 0.00045, "900 K": 0.017}}, "undoped_carriers_of_each_sign_per_cm3": {"600 K": 1400000000000000.0, "900 K": 5.7e+16}, "fermi_level_below_the_valence_band_top_eV": {"300 K": [-0.07, -0.01, 0.08, 0.31], "600 K": [-0.21, -0.09, 0.05, 0.3], "900 K": [-0.37, -0.19, 0.0, 0.28]}, "conductivity_mass_in_electron_masses": {"300 K": [0.64, 0.65, 0.69, 0.83], "600 K": [0.7, 0.71, 0.73, 0.84], "900 K": [0.75, 0.76, 0.77, 0.85]}, "seebeck_mass_in_electron_masses": {"300 K": [0.88, 0.9, 0.98, 1.5], "600 K": [1.0, 1.0, 1.1, 1.5], "900 K": [1.2, 1.2, 1.2, 1.5]}, "highest_power_factor_over_relaxation_time_1e10_W_per_m_K2_s": {"300 K": 6.5, "600 K": 24, "900 K": 49}, "doping_at_that_power_factor_per_cm3": {"300 K": 1e+21, "600 K": 1e+21, "900 K": 1e+21}, "seebeck_coefficient_at_that_power_factor_microvolt_per_K": {"300 K": 44, "600 K": 85, "900 K": 122}, "with_a_coefficient_of_at_least_100_microvolt_per_K": {"highest_power_factor_over_relaxation_time_1e10_W_per_m_K2_s": {"300 K": 6.0, "600 K": 23}, "doping_at_that_power_factor_per_cm3": {"300 K": 1e+20, "600 K": 7e+20}, "seebeck_coefficient_at_that_power_factor_microvolt_per_K": {"300 K": 113, "600 K": 101}}, "gap_of_these_bands_eV": 0.92}, "structure": {"cell": {"a": 5.914, "c": 11.631}, "sites": [["Hg", "4a", 0, 0, 0], ["Zn", "4b", 0, 0, 0.5], ["Se", "8d", 0.2815, 0.25, 0.125]], "relaxed_in": "r²SCAN+rVV10", "starting_structure": "a calculated one from the Alexandria database"}, "ground_state": {"method": "r²SCAN+rVV10", "program": "dft", "energy_above_hull_meV_per_atom": 17, "magnetic_order": "none"}, "notes_on_the_results": {"notes": ["The bands are r²SCAN's, corrected by a fit to HSE06's own levels at 36 k-points. Near the edges the fit misses a point that is left out of it by about 3 meV, on average.", "The bands have a gap of 0.92 eV, against a gap of 0.39 eV in r²SCAN with spin–orbit coupling. HSE06 was made self-consistent on a thin k-mesh, which can widen a narrow gap by about 0.05 eV.", "Within 0.3 eV of their top, the valence bands have maxima at Γ (one valley) and at Γ (one valley, 0.03 eV lower).", "The undoped crystal's own electrons and holes change the coefficient by 10 μV/K or more up to 10¹⁸ per cm³ at 900 K, and the second set's often at heavier doping and lower temperature too. Those values hang on the gap, and on giving electrons and holes the same relaxation time.", "The undoped values hang on the gap, and the coefficient above all on the assumption that electrons and holes have the same relaxation time. At 600 and 900 K they hold only for a perfect crystal, since a real one's defects can outnumber so few carriers. At 600 K the coefficient can be tens of μV/K off, since the sums count no state over 18 kT from the Fermi level. At 300 K the gap is too wide for the sums to give them.", "The highest power factor is sought among the dopings of 10¹⁷ to 10²¹ per cm³ that give the coefficient the carriers' own sign, and leave the Fermi level within 0.5 eV of the gap. At 300, 600 and 900 K it is still rising at one of those limits. At 300 and 600 K its coefficient is under 100 μV/K in size, so the carriers' own conduction of heat would leave a poor thermoelectric.", "The remaining notes are on the crystal's structure and ground state.", "Only estimates put some other structures of this formula higher, so one may still be lower. They rest partly on a stored DFT result in the DFT code's r²SCAN, shifted by a fit to the scale of the DFT code's r²SCAN+rVV10, and partly on a structure that a learned potential relaxed, and DFT didn't.", "In r²SCAN+rVV10, a gap as narrow as this crystal's is often half the real one, or less."]}, "run_times": {"this_property": ["r²SCAN single point, 2 runs (8 atoms): 8 s (75 k-points) and 15 s (200 k-points) on 4 vCPUs (AMD EPYC).", "r²SCAN single point with band energies, 2 runs (8 atoms, 147 k-points): 8 s (bands at 3 k-points) and 23 s (bands at 70 k-points) on 4 vCPUs (AMD EPYC).", "r²SCAN+SOC single point with band energies, 5 runs (8 atoms, 5×5×5 k-mesh): from 15 s (bands at 5 k-points) to 53 s (bands at 40 k-points) on 16 vCPUs (Intel Xeon), summing to 2.5 min.", "r²SCAN+SOC single point with band energies (8 atoms, 5×5×5 k-mesh, bands at 3 k-points): 46 s on 4 vCPUs (Intel Xeon).", "Gaussian-process model of a hybrid's correction to the bands, 3 runs: 1 to 2 s each on 4 vCPUs (AMD EPYC), summing to 4 s.", "HSE06+SOC single point with band energies, 2 runs (8 atoms, 16 k-points, light settings): 3.0 min (bands at 18 k-points) and 4.4 min (bands at 13 k-points) on 16 vCPUs (Intel Xeon).", "BoltzTraP2, band interpolation and Boltzmann transport (8 atoms, 10 bands, 130 irreducible k-points): 9 s on 4 vCPUs (AMD EPYC).", "BoltzTraP2, band interpolation and search for valleys (8 atoms, 10 bands, 130 irreducible k-points): 8 s on 4 vCPUs (AMD EPYC).", "Together these used 2.8 vCPU-hours."]}}